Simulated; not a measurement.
{"formula": "Fe3B7O13Cl", "space_group": "R3c", "property": "phonon spectrum", "method": {"name": "harmonic phonons by finite displacements in r²SCAN+U", "program": "The DFT code for the forces and phonopy 4.13 for the interpolation, with our own scripts for the force constants and sums", "known_error": "In our tests of r²SCAN on magnetic insulators, mostly with a U, the highest optical frequency at Γ, without any longitudinal shift, was typically 1% from the measured one and at worst 35% (17 crystals), and the entropy, which lacks the spins' part, up to 22% too low (4)."}, "notes": ["The force constants are from frozen waves at 4 distinct wavevectors, on a superlattice that is at least 17 Å across.", "The LO–TO splitting is from Born charges and ε∞ found by perturbation theory with PBEsol+U, on the crystal as relaxed in PBEsol+U, with a U of 3.5 eV on Fe, so the longitudinal modes and the highest frequency are less sure than the rest.", "The optical frequencies at Γ are without the shift of the longitudinal modes.", "The sums over the modes are given whether or not the crystal survives to each temperature, and leave out anharmonicity, thermal expansion and the spins' part.", "An instability between the calculated wavevectors could be missed, as could a weak one to a uniform strain.", "The Debye temperature is that of a Debye spectrum with the same mean frequency, and can lie far from the usual one, which rests on the sound waves.", "The dispersion's lines are in the reciprocal axes of the conventional cell, and run from Γ up to the wave that doubles the primitive cell. A point with * is interpolated, which is least sure for the lowest branches, and can make a real mode imaginary. At ζ = 0 the longitudinal modes have their shift for that direction. Only the lowest and the highest modes are listed, and … stands for the rest.", "Wavevectors q are in the reciprocal axes of the conventional cell.", "The remaining notes are on the crystal's structure and ground state.", "In our tests on oxides, the gap in r²SCAN with a U missed measured ones by 0.5 eV on average, and was about as often too wide as too narrow.", "r²SCAN+U can choose the wrong magnetic order, or give one to a crystal that really has none."], "values": {"has_imaginary_modes": false, "highest_frequency_cm-1": 1393, "optical_frequencies_at_gamma_cm-1": [95, 95, 111, 126, 126, 135, 158, 158, 164, 164, 166, 167, 170, 183, 183, 185, 185, 191, 201, 201, 201, 205, 210, 210, 218, 218, 223, 227, 227, 238, 245, 245, 250, 290, 305, 305, 311, 340, 340, 349, 353, 353, 368, 373, 373, 386, 397, 397, 423, 423, 438, 448, 451, 451, 464, 464, 490, 491, 491, 516, 520, 520, 526, 534, 550, 558, 558, 579, 589, 589, 608, 608, 609, 609, 618, 626, 626, 638, 644, 664, 664, 673, 674, 712, 712, 728, 728, 732, 751, 751, 759, 787, 791, 791, 800, 800, 841, 841, 844, 868, 868, 879, 879, 907, 908, 908, 926, 926, 928, 944, 955, 986, 986, 1004, 1008, 1008, 1013, 1015, 1042, 1045, 1045, 1059, 1059, 1060, 1072, 1072, 1073, 1123, 1124, 1124, 1124, 1170, 1170, 1175, 1193, 1193, 1193, 1360, 1360, 1370, 1370], "highest_longitudinal_frequency_at_gamma_cm-1": 1393, "frequencies_at_zone_boundary_cm-1": {"q = (0, 0, 3/2)": [85, 85, 85, 85, 114, 114, 141, 141, 141, 141, 173, 173, 175, 175, 175, 175, 181, 181, 189, 189, 189, 189, 193, 193, 220, 220, 225, 225, 225, 225, 254, 254, 258, 258, 258, 258, 279, 279, 298, 298, 298, 298, 334, 334, 361, 361, 361, 361, 407, 407, 407, 407, 425, 425, 456, 456, 460, 460, 460, 460, 512, 512, 512, 512, 522, 522, 537, 537, 537, 537, 549, 549, 612, 612, 614, 614, 614, 614, 646, 646, 659, 659, 669, 669, 669, 669, 726, 726, 726, 726, 762, 762, 766, 766, 766, 766, 809, 809, 824, 824, 824, 824, 870, 870, 870, 870, 917, 917, 917, 917, 922, 922, 958, 958, 974, 974, 974, 974, 1018, 1018, 1035, 1035, 1075, 1075, 1075, 1075, 1095, 1095, 1103, 1103, 1103, 1103, 1157, 1157, 1176, 1176, 1176, 1176, 1193, 1193, 1365, 1365, 1365, 1365], "q = (0, 1/2, 1)": [87, 98, 104, 109, 111, 114, 115, 120, 148, 155, 159, 160, 170, 174, 179, 183, 185, 186, 193, 193, 196, 201, 201, 204, 212, 217, 225, 228, 233, 244, 251, 255, 258, 260, 264, 272, 280, 280, 292, 297, 302, 318, 318, 322, 348, 363, 374, 384, 392, 393, 396, 411, 414, 424, 432, 446, 448, 462, 465, 466, 477, 503, 503, 511, 523, 526, 534, 543, 545, 552, 566, 580, 587, 599, 599, 617, 633, 638, 642, 648, 654, 656, 658, 662, 679, 688, 711, 718, 732, 738, 742, 760, 763, 780, 783, 788, 791, 810, 818, 826, 835, 836, 849, 866, 880, 887, 906, 908, 911, 919, 928, 938, 950, 962, 970, 974, 980, 1006, 1008, 1012, 1036, 1039, 1042, 1057, 1074, 1076, 1089, 1100, 1103, 1107, 1117, 1125, 1126, 1141, 1155, 1163, 1173, 1186, 1207, 1215, 1356, 1361, 1375, 1389], "q = (1/2, 0, 1/2)": [88, 88, 99, 99, 110, 110, 127, 127, 144, 144, 171, 171, 174, 174, 181, 181, 183, 183, 189, 189, 192, 192, 202, 202, 213, 213, 218, 218, 232, 232, 242, 242, 252, 252, 268, 268, 277, 277, 304, 304, 318, 318, 336, 336, 358, 358, 370, 370, 390, 390, 397, 397, 433, 433, 452, 452, 459, 459, 472, 472, 483, 483, 505, 505, 514, 514, 538, 538, 554, 554, 583, 583, 597, 597, 609, 609, 623, 623, 652, 652, 655, 655, 662, 662, 674, 674, 717, 717, 721, 721, 752, 752, 774, 774, 791, 791, 798, 798, 816, 816, 832, 832, 875, 875, 884, 884, 904, 904, 915, 915, 941, 941, 951, 951, 970, 970, 1006, 1006, 1013, 1013, 1036, 1036, 1054, 1054, 1068, 1068, 1074, 1074, 1100, 1100, 1113, 1113, 1148, 1148, 1164, 1164, 1178, 1178, 1208, 1208, 1364, 1364, 1379, 1379]}, "dispersion_cm-1": {"(ζ, 0, 0)": {"ζ = 0": [0, 0, 0, 95, 95, 111, 126, 127, 135, 158, 159, 164, 164, 166, 167, 170, 183, 185, 185, "…", 1193, 1219, 1360, 1370, 1370, 1393], "ζ = 3/4*": [83, 88, 95, 102, 110, 111, 125, 134, 140, 159, 161, 162, 167, 172, 177, "…", 1213, 1362, 1368, 1368, 1376], "ζ = 3/2": [87, 98, 104, 109, 111, 114, 115, 120, 148, 155, 159, 160, 170, 174, 179, "…", 1215, 1356, 1361, 1375, 1389]}, "(ζ, ζ, 0)": {"ζ = 0": [0, 0, 0, 95, 95, 111, 126, 127, 135, 158, 159, 164, 164, 166, 167, 170, 183, 185, 185, "…", 1193, 1219, 1360, 1370, 1370, 1393], "ζ = 1/3*": [90, 97, 102, 107, 112, 112, 127, 138, 149, 152, 160, 163, 166, 178, 181, "…", 1212, 1359, 1361, 1381, 1383], "ζ = 1/2": [87, 98, 104, 109, 111, 114, 115, 120, 148, 155, 159, 160, 170, 174, 179, "…", 1215, 1356, 1361, 1375, 1389]}, "(0, 0, ζ)": {"ζ = 0": [0, 0, 0, 95, 95, 111, 126, 126, 135, 158, 158, 164, 164, 167, 169, 171, 183, 183, 185, 185, 192, 201, 201, 201, "…", 1188, 1193, 1193, 1193, 1360, 1360, 1370, 1370], "ζ = 3/4*": [54, 54, 89, 93, 93, 112, 128, 128, 139, 158, 158, 169, 169, 170, 173, 180, 180, 180, 185, 185, 194, 194, 195, "…", 1187, 1187, 1191, 1193, 1362, 1362, 1368, 1368], "ζ = 3/2": [85, 85, 85, 85, 114, 114, 141, 141, 141, 141, 173, 173, 175, 175, 175, 175, 181, 181, 189, 189, 189, 189, 193, 193, 220, 220, 225, 225, 225, 225, 254, 254, 258, 258, 258, 258, 279, 279, 298, 298, 298, 298, 334, 334, "…", 1103, 1103, 1103, 1103, 1157, 1157, 1176, 1176, 1176, 1176, 1193, 1193, 1365, 1365, 1365, 1365]}}, "density_of_states": {"bin_width_cm-1": 100, "percent_of_modes": [2, 14, 11, 8, 8, 8, 8, 8, 6, 8, 8, 7, 1, 3]}, "mean_frequency_cm-1": 612, "mean_frequency_by_element_cm-1": {"Fe": 190, "B": 868, "O": 605, "Cl": 164}, "debye_temperature_of_the_mean_frequency_K": 1173, "widest_gap_cm-1": 137, "branch_groups": [{"branches": 86, "range_cm-1": [0, 688], "kinetic_energy_percent": {"O": 57, "Fe": 21, "B": 16}}, {"branches": 20, "range_cm-1": [711, 888], "kinetic_energy_percent": {"O": 75, "B": 25}}, {"branches": 14, "range_cm-1": [902, 1018], "kinetic_energy_percent": {"B": 52, "O": 48}}, {"branches": 20, "range_cm-1": [1032, 1219], "kinetic_energy_percent": {"B": 67, "O": 32}}, {"branches": 4, "range_cm-1": [1356, 1393], "kinetic_energy_percent": {"B": 73, "O": 27}}], "zero_point_energy_meV_per_atom": 113.7, "vibrational_free_energy_meV_per_atom": {"50 K": 114, "100 K": 113, "200 K": 108, "298 K": 99, "600 K": 43, "1000 K": -79}, "vibrational_entropy_J_per_K_mol_atoms": {"50 K": 0.4, "100 K": 2.3, "200 K": 6.9, "298 K": 11.5, "600 K": 23.5, "1000 K": 34.6}, "isochoric_heat_capacity_J_per_K_mol_atoms": {"50 K": 1.3, "100 K": 4.3, "200 K": 9.5, "298 K": 13.6, "600 K": 20.3, "1000 K": 23.0}, "isochoric_specific_heat_at_298_K_J_per_g_K": 0.669, "mean_on_site_force_constant_N_per_m": {"Fe": 149, "B": 543, "O": 425, "Cl": 61}, "rms_displacement_along_one_axis_at_298_K_Å": {"Fe": 0.077, "B": 0.062, "O": 0.066, "Cl": 0.101}, "rms_displacement_along_one_axis_at_0_K_Å": {"Fe": 0.043, "B": 0.049, "O": 0.049, "Cl": 0.056}, "rms_displacement_by_axis_at_298_K_Å": {"Fe": {"c": 0.079, "perpendicular to c": 0.076}, "B": {"c": 0.065, "perpendicular to c": 0.061}, "O": {"c": 0.069, "perpendicular to c": 0.064}, "Cl": {"c": 0.111, "perpendicular to c": 0.096}}}, "structure": {"cell": {"a": 8.639, "c": 21.053}, "sites": [["Fe", "18b", 0.0381, 0.5184, 0], ["B", "6a", 0, 0, 0.1094], ["B", "18b", 0.0051, 0.501, 0.2558], ["B", "18b", 0.0997, 0.2023, 0.4773], ["O", "6a", 0, 0, 0.493], ["O", "18b", 0.0009, 0.1591, 0.612], ["O", "18b", 0.0231, 0.2246, 0.9185], ["O", "18b", 0.0303, 0.4443, 0.6943], ["O", "18b", 0.0752, 0.3786, 0.1354], ["Cl", "6a", 0, 0, 0.2738]], "relaxed_in": "r²SCAN+U (U = 2.5 eV on Fe)", "starting_structure": "a measured one from the Crystallography Open Database"}, "ground_state": {"method": "r²SCAN+U", "program": "dft", "energy_above_hull_meV_per_atom": 0, "magnetic_order": "antiferromagnetic"}, "notes_on_the_results": {"notes": ["The zone's boundary is listed only where a wave doubles the cell. The softest mode there has 55% of its kinetic energy on Fe, 21% on O and 17% on Cl, and moves the atoms mostly perpendicular to c. Cl moves furthest.", "The forces are those of its calculated antiferromagnetic order at 0 K."]}, "run_times": {"this_property": ["r²SCAN+U single point, 219 runs (spin-polarised): from 76 s (48 atoms, 4×4×4 k-mesh) to 13 min (96 atoms, 32 k-points) on 16 vCPUs, summing to 18 h.", "PBEsol+U single point, 3 runs (48 atoms, spin-polarised): from 26 s (3×3×3 k-mesh) to 59 s (108 k-points) on 16 vCPUs (Intel Xeon), summing to 1.9 min.", "PBEsol+U search for the lowest filling of the orbitals (48 atoms, 9 k-points, spin-polarised, light settings): 3.6 min on 4 vCPUs (Intel Xeon).", "PBEsol+U relaxation (48 atoms, 3×3×3 k-mesh, spin-polarised, 6 steps): 68 s on 16 vCPUs (Intel Xeon).", "PBEsol+U single point with band energies, 2 runs (48 atoms, 108 k-points, spin-polarised): 76 s (bands at 25 k-points) and 1.7 min (bands at 44 k-points) on 16 vCPUs (Intel Xeon).", "PBEsol+U DFPT permittivity and Born charges with their ground state (48 atoms, 3×3×3 k-mesh, spin-polarised): 19 min on 16 vCPUs (Intel Xeon).", "phonopy, phonon spectrum and thermal properties from given force constants (48 atoms): 12 s on 4 vCPUs (AMD EPYC).", "phonopy, phonon density of states from given force constants (48 atoms): 5 s on 4 vCPUs (AMD EPYC).", "phonopy, phonon dispersion from given force constants (48 atoms): 3 s on 4 vCPUs (AMD EPYC).", "Together these used 296 vCPU-hours."]}}